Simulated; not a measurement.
{"formula": "CeCo3B2", "space_group": "P6/mmm", "property": "relaxed structure and ground state", "method": {"name": "PBE", "program": "dft", "in_general": "The crystal is relaxed with density functional theory in a plane-wave PAW code, using PBE, a GGA functional, with spin. DFT starts from a learned potential's guess (PET-MAD or PET-OMat) where that lies near the starting structure, and from the starting structure too where the guess goes far. A few collinear magnetic orders are tried wherever a moment survives, and the relaxation keeps the starting symmetry unless such an order lowers it. All this is at 0 K, for perfectly ordered crystals, without zero-point energy, spin–orbit coupling, a Hubbard U or long-range dispersion forces."}, "notes": ["Ce's 4f electrons are in the valence. Functionals often place such levels poorly, and we haven't tested PBE on them."], "values": {"volume_Å3_per_atom": 11.05, "density_g_per_cm3": 8.48, "formation_energy_eV_per_atom": -0.49, "band_gap_eV": 0.0, "magnetic_order": "none"}, "structure": {"cell": {"a": 5.037, "c": 3.017}, "sites": [["Ce", "1a", 0, 0, 0], ["Co", "3g", 0.5, 0, 0.5], ["B", "2c", "1/3", "2/3", 0]], "relaxed_in": "PBE", "starting_structure": "a measured one from the Crystallography Open Database", "before_relaxation": {"space_group": "P6/mmm", "cell": {"a": 5.061, "c": 3.038}, "sites": [["Ce", "1a", 0, 0, 0], ["Co", "3g", 0.5, 0, 0.5], ["B", "2c", "1/3", "2/3", 0]]}}, "measured": ["Measured at an unlisted temperature: a = 5.061 Å and c = 3.038 Å (Monatshefte für Chemie 104, 1623, 1973; COD 1510931). The relaxed volume is 1.6% smaller."], "notes_on_the_results": {"notes": ["Relaxed CeCo₃B₂: space group P6/mmm, 6 atoms in the primitive cell, 11.05 Å³ per atom, 8.48 g/cm³", "Neighbours: Ce has 6 B at 2.91 Å, 12 Co at 2.94 Å and 2 Ce at 3.02 Å. Co has 4 B at 2.10 Å, 4 Co at 2.52 Å and 4 Ce at 2.94 Å. B has 6 Co at 2.10 Å and 3 Ce at 2.91 Å [BCo₆Ce₃ tricapped trigonal prism].", "Formation energy: −0.490 eV per atom, from fcc Ce (space group Fm-3m), ferromagnetic hcp Co (space group P6_3/mmc) and α-rhombohedral B (space group R-3m).", "Magnetism: no moments. No lower state came from starting with parallel or opposed spins.", "Band gap (PBE): none, so it is a metal. The density of states at the Fermi level, averaged over about 0.1 eV, is 0.47 per eV per atom."]}, "run_times": {"this_calculation": ["PBE single point, 15 runs: from 2 s (6 atoms, 588 k-points, light settings) to 67 s (12 atoms, 288 k-points, spin-polarised, light settings) on 4 vCPUs, summing to 6.2 min.", "PBE relaxation, 2 runs (6 atoms): 8 s (768 k-points, 4 steps) and 15 s (1,600 k-points, 5 steps) on 4 vCPUs (AMD EPYC).", "PBE single point with band energies (6 atoms, 832 k-points, bands at 272 k-points): 8 s on 4 vCPUs (AMD EPYC).", "Together these used 27 vCPU-minutes."]}}